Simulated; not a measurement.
{"formula": "Bi2Se3", "space_group": "C2/m", "property": "dielectric response", "method": {"name": "r²SCAN perturbation theory for the field, and r²SCAN+rVV10 finite displacements for the vibrations, at 0 K", "program": "dft", "known_error": "In our tests of r²SCAN on salts of Pb or Bi, without spin–orbit coupling, the static permittivity was typically 17% from the measured one and up to 68% (12 crystals), and the electronic permittivity was typically 26% too low where it was over 10 (6 crystals)."}, "notes": ["The indices and the reflectance, at normal incidence, hold well below the gap and above the vibrations, and the polarisability is by Clausius and Mossotti's relation. A single permittivity is a mean over directions, and the single index and the reflectance follow from the mean electronic permittivity. The principal indices are listed lowest first, and the birefringence is their spread.", "Tensors have x along a and y in the plane of a and b, and a Born tensor is that of the atom at its site's listed position, with a row for each direction of the field. An element's sites are numbered in the structure's order.", "The listed frequencies are harmonic, at Γ and transverse, with each degenerate set given once. Stability away from Γ wasn't calculated.", "The remaining notes are on the crystal's structure and ground state.", "The ground state's two gaps alone don't show whether spin–orbit coupling has inverted the bands.", "Without spin–orbit coupling, the gap in r²SCAN+rVV10 of a compound of Pb, Bi or Po can be far wider than the real one, as it is in PbTe and Bi₂Te₃.", "With spin–orbit coupling a gap in r²SCAN+rVV10 is usually too narrow, unless the bands are inverted, so it needn't be nearer the real one than the gap without."], "caution": "Some of these results are doubtful; see the notes after them.", "values": {"static_permittivity": 44.8, "electronic_permittivity": 14.5, "ionic_permittivity": 30.3, "refractive_index": 3.81, "principal_refractive_indices": [3.365, 3.889, 4.128], "birefringence": 0.764, "reflectance_below_the_gap": 0.341, "electronic_polarisability_Å3_per_formula_unit": 28.1, "static_permittivity_tensor": [[40.2, 0, 6.0], [0, 78.6, 0], [6.0, 0, 15.8]], "electronic_permittivity_tensor": [[14.8, 0, 1.1], [0, 17.0, 0], [1.1, 0, 11.7]], "born_charges_e": [{"site": "Bi1", "mean": 3.93, "tensor": [[4.7, 0, 1.19], [0, 5.73, 0], [0.94, 0, 1.34]]}, {"site": "Bi2", "mean": 4.86, "tensor": [[4.51, 0, 0.58], [0, 6.71, 0], [0.6, 0, 3.36]]}, {"site": "Se1", "mean": -2.38, "tensor": [[-2.65, 0, -0.06], [0, -3.42, 0], [-0.71, 0, -1.05]]}, {"site": "Se2", "mean": -3.44, "tensor": [[-3.45, 0, -1.18], [0, -4.14, 0], [-0.64, 0, -2.72]]}, {"site": "Se3", "mean": -2.97, "tensor": [[-3.11, 0, -0.53], [0, -4.88, 0], [-0.19, 0, -0.93]]}], "infrared_active_frequencies_cm-1": [36, 41, 61, 82, 85, 120, 129, 139, 152, 169, 173, 189], "permittivity_that_each_adds": [5.43, 0.57, 5.24, 14.2, 0.46, 2.22, 0.24, 0.6, 0.69, 0.57, 0.0, 0.07], "other_optical_frequencies_cm-1": [30, 31, 33, 45, 68, 77, 97, 109, 113, 130, 136, 160, 164, 177, 191], "highest_polar_longitudinal_frequency_cm-1": 192}, "measured": ["Measured on Bi2Se3 (R-3m): electronic permittivity 25.6 (in the basal plane, infrared reflectivity).", "Measured on Bi2Se3 (R-3m): electronic permittivity 29 (in the basal plane, 298 K, from oscillator fit, free-carrier term separated, infrared reflectance).", "Measured on Bi2Se3 (R-3m): highest zone-centre phonon 180 cm⁻¹ (bulk A1g(2) mode, cooled in He-flow cryostat, Raman scattering).", "Measured on Bi2Se3 (rhombohedral, R-3m): highest zone-centre phonon 174 cm⁻¹ (Raman spectroscopy).", "Measured on Bi2Se3 (R-3m): static permittivity 113 (in the basal plane)."], "structure": {"cell": {"a": 14.923, "b": 4.044, "c": 9.558, "beta": 93.79}, "sites": [["Bi", "4i", 0.0216, 0, 0.2916], ["Bi", "4i", 0.2331, 0, 0.6989], ["Se", "4i", 0.1705, 0, 0.1391], ["Se", "4i", 0.3597, 0, 0.5049], ["Se", "4i", 0.4323, 0, 0.1439]], "relaxed_in": "r²SCAN+rVV10", "starting_structure": "a calculated one from the Materials Cloud three-dimensional crystals database, as copied in the data set Massive Atomic Diversity"}, "ground_state": {"method": "r²SCAN+rVV10", "program": "dft", "energy_above_hull_meV_per_atom": 61, "magnetic_order": "none"}, "notes_on_the_results": {"notes": ["Of the 30.3 that the ions add to the mean permittivity, 14.2 comes from the vibration at 82 cm⁻¹ (kinetic energy 69% Se and 31% Bi), 5.43 from that at 36 cm⁻¹ (85% Bi and 15% Se) and 5.24 from that at 61 cm⁻¹ (72% Se and 28% Bi). The polar vibrations' mean frequency, weighted by what each adds and taken over inverse squares, is 60 cm⁻¹.", "The lowest optical vibration's kinetic energy is 78% Bi and 22% Se, and the highest one's 75% Se and 25% Bi.", "Spin–orbit coupling may invert the bands, and these values, which leave it out, could then be far off.", "With so narrow a gap the electronic permittivity can be far off.", "The structure's symmetry forbids piezoelectricity.", "The remaining notes are on the crystal's structure and ground state.", "The crystal lies 61 meV per atom above another structure of this formula, a measured one (COD 9011965) in space group R-3m."]}, "run_times": {"this_property": ["r²SCAN+rVV10 finite-difference Γ-point phonons with their ground state (10 atoms, 144 k-points): 7.4 min on 16 vCPUs (AMD EPYC).", "r²SCAN DFPT permittivity and Born charges with their ground state (10 atoms, 144 k-points, 1,536-point k-mesh for the field's response in a reduced basis): 9.2 min on 32 vCPUs (AMD EPYC).", "Together these used 6.9 vCPU-hours."]}}